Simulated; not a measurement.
{"formula": "C6H5BF2O2", "space_group": "P2_1/c", "property": "spin–orbit splittings at the band edges", "method": {"name": "r²SCAN with spin–orbit coupling", "program": "dft", "known_error": "In our tests on 11 semiconductors with no atom heavier than tellurium, r²SCAN's split-off energies were typically 5% under the measured ones (in Carrier and Wei, arXiv:cond-mat/0403409), while its gaps are usually too narrow, and its spin splittings have had only one test against measurement (Sakano et al., arXiv:1205.3005)."}, "notes": ["The bands, and so the gap, were made self-consistent with spin–orbit coupling, with no atom moved.", "The crystal has an inversion, which with time reversal keeps every level twofold, so no band's spins are split.", "Coordinates of k are in the reciprocal axes of the conventional cell.", "The remaining notes are on the crystal's structure and ground state.", "In a crystal of molecules, the gap in r²SCAN+rVV10 was typically 35 to 45% narrower than by G₀W₀ in our tests."], "structure": {"cell": {"a": 3.976, "b": 5.085, "c": 30.265, "beta": 92.37}, "sites": [["C", "4e", 0.0475, 0.2623, 0.328], ["C", "4e", 0.0189, 0.7331, 0.1277], ["C", "4e", 0.0866, 0.5798, 0.2019], ["C", "4e", 0.2081, 0.5294, 0.1109], ["C", "4e", 0.2771, 0.1238, 0.6859], ["C", "4e", 0.3369, 0.1546, 0.6417], ["H", "4e", 0.0435, 0.595, 0.2369], ["H", "4e", 0.2036, 0.0777, 0.8172], ["H", "4e", 0.29, 0.608, 0.5464], ["H", "4e", 0.4812, 0.2278, 0.5162], ["H", "4e", 0.4904, 0.1843, 0.1306], ["B", "4e", 0.3015, 0.5056, 0.0613], ["O", "4e", 0.3189, 0.7182, 0.0336], ["O", "4e", 0.385, 0.2355, 0.5456], ["F", "4e", 0.1157, 0.0869, 0.901], ["F", "4e", 0.4138, 0.2015, 0.2155]], "relaxed_in": "r²SCAN+rVV10", "starting_structure": "a measured one from the Crystallography Open Database"}, "values": {"r²SCAN_gap_without_the_coupling_eV": 3.77, "r²SCAN_gap_with_the_coupling_eV": 3.77, "valence_top_at": "zone-boundary point k = (0.5, 0.5, 0)", "conduction_bottom_at": "near k = (0.5, 0.48, 0)", "valence_spin_splitting_meV": 0, "valence_spin_splitting_coefficient_α_eV_Å": 0, "conduction_spin_splitting_meV": 0, "conduction_spin_splitting_coefficient_α_eV_Å": 0}, "ground_state": {"method": "r²SCAN+rVV10", "program": "dft", "energy_above_hull_meV_per_atom": 292, "magnetic_order": "none"}, "notes_on_the_results": {"notes": ["Without the coupling, neither edge is a threefold level that lies clear of the other bands, so no split-off energy is given.", "The remaining notes are on the crystal's structure and ground state.", "Its volume ends 6% smaller than in the measured structure from which it began. The calculation leaves out thermal and zero-point expansion.", "Another structure of this formula, in space group P2_1/c too, made of separate C₆H₅BO₂F₂ molecules whose atoms are bonded differently, lies 6 meV per atom below the crystal."]}, "run_times": {"this_property": ["r²SCAN single point, 2 runs (64 atoms): 14 s (24 k-points) and 14 s (64 k-points) on 16 vCPUs.", "r²SCAN single point with band energies, 6 runs (64 atoms, 24 k-points): from 9 s (bands at 10 k-points) to 17 s (bands at 52 k-points) on 16 vCPUs, summing to 70 s.", "r²SCAN+SOC single point with band energies (64 atoms, 24 k-points, with a search for the band edges over many further k-points): 35 s on 16 vCPUs (Intel Xeon).", "Together these used 35 vCPU-minutes."]}}